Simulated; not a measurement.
{"property": "hyperfine couplings of a paramagnetic defect, as ESR and ENDOR would see them", "host": "hexagonal La₂O₃", "formula": "La2O3", "defect": "Sb on a site of La", "symbol": "Sb_La", "charge": -1, "spin_S": "1/2", "method": "Every coupling is calculated by DFT, and not measured, in the plane-wave PAW program VASP 6.6.1 (a patched build), with the tensors as in Szász, Hornos, Marsman and Gali (Phys. Rev. B 88, 075202). Each is under its method's name: the screened hybrid HSE06; DD-PBE0, an unscreened hybrid with a share of 1/ε∞ = 0.225 of exact exchange (with ε∞ from r²SCAN in our DFT code); the meta-GGA r²SCAN; or the GGA PBEsol. With less exact exchange a trapped carrier tends to spread further. The cell has 120 sites, on r²SCAN's lattice from our DFT code, with the Γ point alone, a cutoff of 400 eV and the PAW files La_GW, O and Sb_d_GW. The starting structure and the spin came from an earlier search over sites, shapes and spins, in r²SCAN and HSE06 in our DFT code. HSE06 relaxed it at that spin, aiming at forces under 0.05 eV/Å. Each method was then made self-consistent at that one structure and spin, from HSE06's orbitals. The contact term includes VASP's perturbative term for the core's polarisation at O, which VASP finds with a GGA's potential in every method. It leaves out the frozen core's polarisation at La and Sb. No quadrupole coupling is given for La, as the field gradient there depends too much on the PAW file or on spin–orbit coupling. The calculation is scalar-relativistic, with no spin–orbit coupling, and so has no g shift and no orbital term. It has no vibrations either. Nuclear spins, moments and abundances are from EasySpin's table, after Stone (IAEA INDC(NDS)-0658 and 0650).", "lab_check": "For nuclei other than transition-metal guests' own, the method passed its check against 73 measured couplings of 45 centres: HSE06's median error in a coupling's size was 7%, with 65 within 30%. DD-PBE0's was 7%, r²SCAN's 10% and PBEsol's 19%. HSE06's median error in 16 measured quadrupole couplings' sizes was 8%, and 58 of 71 centres had the point group of their source's model. Signs weren't checked, and many of the measured values were read from abstracts or from others' tables. Another 8 measured centres have no finished calculation.", "known_error": "In tests in HSE06 on a few centres, the largest coupling of the atom with the most spin changed by up to 7% in a cell twice as large (5 centres, in SiC, AlN, Si₃N₄ and HfO₂), by up to 3% with a higher cutoff and finer grids (9 centres), and by under 1% when relaxed further (10). In the first two of those tests, weaker couplings changed by up to 11% and 6%. All of those were at the Γ point. For five more centres in smaller cells of InGaZnO₄, In₂O₃ and ZnO, three of them at a mean-value point, the higher cutoff and finer grids changed none by over 4%. In narrower gaps the spin reaches further, and the errors are larger: for Se⁺ in Si, in PBEsol, 512 sites on a mesh changed the nearest Si's coupling by about 20%, and a weaker one by over a factor of two. Each PAW file was tested on a few small radicals or free ions, against all-electron X2C in PySCF in the same functional, with the coupling's operator by our own code. Each isotope below has VASP's error in a for the worst test with s-like spin, and for the worst with pure p or d spin, whose a comes from polarisation alone, where there was such a test. Those errors are percentages of the all-electron HSE06 value, and a positive one lies on the side away from zero. With p or d spin, much of r²SCAN's and PBEsol's difference from HSE06 in a is this error in the core's treatment, so b and the atoms' spins compare the functionals more fairly. The field gradients weren't tested in that way. Quadrupole couplings of B, Zn, Ga, Ge and In may be somewhat off. Searching 47 defects again, with three times the random moves, found a state that was over 0.1 eV lower at 5 of their 154 stable charges (3%), all in oxides.", "definitions": "Couplings are for H = S·A·I, with the state's whole spin S, and include the sign of the isotope's magnetic moment. The isotropic part a is the contact term. The axial part b is half of the dipolar principal value of largest size, so an axial tensor has a + 2b along its axis and a − b across it. At g = 2, 28.0 MHz splits a line by 1 mT. Vzz is the electric field gradient's principal value of largest size, and η is |Vxx − Vyy|/|Vzz|. In the methods other than HSE06, b and Vzz are from the principal values whose axes lie nearest to HSE06's. An atom's spin is the net spin, in electrons, of all the space that is nearer to it than to any other atom, so a vacancy's is shared among its neighbours. The parts by angular momentum are those within its PAW sphere, which misses much of a diffuse orbital and can take in some of a neighbour's. Places are in Å from the defect's middle. They and the axes are in the Cartesian frame of the primitive cell below. A small v is a vacancy.", "notes": ["In the search this charge was never the lowest, at any Fermi level in the gap, so it would be seen only out of equilibrium, as after light or irradiation."], "structure_in_HSE06": {"in_words": "One Sb lies 0.64 Å from a 7-fold site of La, with 3 O at 2.04 to 2.17 Å.", "atoms_as_element_x_y_z_spin": ["Sb 0.00 0.00 0.00 0.47", "O 0.44 0.26 -1.98 0.05", "O 0.55 -2.06 -0.35 0.09", "O -1.52 1.51 -0.34 0.09", "O -1.75 -1.00 1.95 0.06", "O 2.60 1.49 -0.39 0.03", "La -1.54 -3.10 0.31 0.04", "La -3.46 0.22 0.31 0.04", "O 0.46 2.90 1.92 0.01", "La -1.54 1.45 -2.81 0.00", "La 0.49 -2.05 -2.82 0.00", "O 2.75 -1.08 1.93 0.01"]}, "spin_on_all_atoms_by_element": {"HSE06": {"La": 0.11, "O": 0.42, "Sb": 0.47}, "DD-PBE0": {"La": 0.11, "O": 0.42, "Sb": 0.47}, "r²SCAN": {"La": 0.12, "O": 0.43, "Sb": 0.45}, "PBEsol": {"La": 0.15, "O": 0.43, "Sb": 0.41}}, "isotopes": {"¹²¹Sb": {"I": "5/2", "γ/2π_MHz/T": 10.255, "Q_barn": -0.543, "natural_abundance_percent": 57.21, "tests_on_radicals": {"with s-like spin": {"all_electron_a_in_HSE06_MHz": 2781, "VASP's_error_percent": {"HSE06": 3, "r²SCAN": -2, "PBEsol": 7}}, "with pure p spin": {"all_electron_a_in_HSE06_MHz": -213, "VASP's_error_percent": {"HSE06": 0, "r²SCAN": 128, "PBEsol": -37}}, "VASP's_error_in_b_in_HSE06_percent": 0}}, "¹⁷O": {"I": "5/2", "γ/2π_MHz/T": -5.774, "Q_barn": -0.0256, "natural_abundance_percent": 0.038, "tests_on_radicals": {"with s-like spin": {"all_electron_a_in_HSE06_MHz": -275, "VASP's_error_percent": {"HSE06": 3, "r²SCAN": 15, "PBEsol": 6}}, "with pure p spin": {"all_electron_a_in_HSE06_MHz": -58.8, "VASP's_error_percent": {"HSE06": 5, "r²SCAN": 69, "PBEsol": 19}}, "VASP's_error_in_b_in_HSE06_percent": 2}}, "¹³⁹La": {"I": "7/2", "γ/2π_MHz/T": 6.061, "Q_barn": 0.2, "natural_abundance_percent": 99.91, "tests_on_radicals": {"with pure d spin": "none", "with s-like spin": {"all_electron_a_in_HSE06_MHz": 2920, "VASP's_error_percent": {"HSE06": -8, "r²SCAN": -11, "PBEsol": -17}}, "VASP's_error_in_b_in_HSE06_percent": -2}}}, "about_the_shells": "No symmetry was imposed on the runs. The approximate point group has those of the crystal's operations that keep the nearby atoms within 0.07 Å (0.2 Å in a flexible network, if its bonds match), and the main spins and their couplings within 15%, in HSE06 or on a mesh if one was run. Spins and tensors are averaged over it, since the supercell and its k-point often have less symmetry than the defect. Where they split like nuclei by more than that, the group found is too low. A shell is the nuclei of one element that lie about as far from the defect's middle and whose principal values match within about 5% of the largest, by symmetry or by chance. Its values are their mean, and its place, neighbours and axis are those of one of them. Only the defect's own atoms, those with the most spin and the most strongly coupled are given, and none that lies nearly as close to the defect's image in the next cell. The values are for one frozen structure, whose spin can be gathered on fewer atoms than ESR finds. A real centre that hops or tunnels between like distortions shows their average, and one on another of the host's sites may differ.", "approximate_point_group": "Cs", "shells": [{"nucleus": "¹²¹Sb", "count": 1, "role": "the defect's own and the one with the most spin in HSE06", "place_Å": "0.00 0.00 0.00", "neighbours": "3 O at 2.04 to 2.17 Å", "spin_on_each_atom": {"HSE06": 0.471, "DD-PBE0": 0.466, "r²SCAN": 0.453, "PBEsol": 0.413}, "spin_in_its_sphere_in_HSE06": {"s": 0.013, "p": 0.263, "d": 0.012, "f": 0.002}, "isotropic_a_MHz": {"HSE06": 230, "DD-PBE0": 229, "r²SCAN": 116, "PBEsol": 228}, "axial_b_MHz": {"HSE06": 399, "DD-PBE0": 395, "r²SCAN": 384, "PBEsol": 347}, "principal_values_in_HSE06_MHz": [1028, -170, -168], "axis_of_b_in_HSE06": "0.84 0.49 0.24", "quadrupole_coupling_eQVzz/h_MHz": {"HSE06": 581, "DD-PBE0": 575, "r²SCAN": 571, "PBEsol": 490}, "η_in_HSE06": 0.27}, {"nucleus": "¹⁷O", "count": 2, "place_Å": "0.55 -2.06 -0.35", "from_the_nearest_atom_with_the_most_spin_Å": 2.16, "neighbours": "1 Sb at 2.16 Å and 3 La at 2.34 to 2.48 Å", "spin_on_each_atom": {"HSE06": 0.092, "DD-PBE0": 0.092, "r²SCAN": 0.091, "PBEsol": 0.089}, "spin_in_its_sphere_in_HSE06": {"s": 0.003, "p": 0.06}, "isotropic_a_MHz": {"HSE06": -26.9, "DD-PBE0": -26.2, "r²SCAN": -30.7, "PBEsol": -19.9}, "core's_part_of_a_in_HSE06_MHz": 10.2, "axial_b_MHz": {"HSE06": -12.6, "DD-PBE0": -12.6, "r²SCAN": -12.7, "PBEsol": -11.4}, "principal_values_in_HSE06_MHz": [-52.1, -14.6, -14.1], "axis_of_b_in_HSE06": "0.80 -0.59 0.09", "quadrupole_coupling_eQVzz/h_MHz": {"HSE06": -2.5, "DD-PBE0": -2.49, "r²SCAN": -2.56, "PBEsol": -2.39}, "η_in_HSE06": 0.41}, {"nucleus": "¹⁷O", "count": 1, "place_Å": "-1.75 -1.00 1.95", "from_the_nearest_atom_with_the_most_spin_Å": 2.8, "neighbours": "5 La at 2.43 to 2.82 Å", "spin_on_each_atom": {"HSE06": 0.064, "DD-PBE0": 0.064, "r²SCAN": 0.063, "PBEsol": 0.064}, "spin_in_its_sphere_in_HSE06": {"s": 0.003, "p": 0.036}, "isotropic_a_MHz": {"HSE06": -20.6, "DD-PBE0": -20.2, "r²SCAN": -22.6, "PBEsol": -15.9}, "core's_part_of_a_in_HSE06_MHz": 5.98, "axial_b_MHz": {"HSE06": -7.37, "DD-PBE0": -7.37, "r²SCAN": -7.58, "PBEsol": -6.77}, "principal_values_in_HSE06_MHz": [-35.3, -13.5, -13.0], "axis_of_b_in_HSE06": "-0.41 -0.23 0.88", "quadrupole_coupling_eQVzz/h_MHz": {"HSE06": 0.54, "DD-PBE0": 0.53, "r²SCAN": 0.33, "PBEsol": 0.24}, "η_in_HSE06": 0.94}, {"nucleus": "¹³⁹La", "count": 2, "place_Å": "2.51 -3.13 0.34", "from_the_nearest_atom_with_the_most_spin_Å": 4.03, "neighbours": "7 O at 2.34 to 2.77 Å", "spin_on_each_atom": {"HSE06": 0.007, "DD-PBE0": 0.007, "r²SCAN": 0.009, "PBEsol": 0.01}, "spin_in_its_sphere_in_HSE06": {"p": 0.001, "d": 0.004, "f": 0.002}, "isotropic_a_MHz": {"HSE06": 21.5, "DD-PBE0": 21.8, "r²SCAN": 25.2, "PBEsol": 24.3}, "axial_b_MHz": {"HSE06": 2.98, "DD-PBE0": 3.02, "r²SCAN": 3.03, "PBEsol": 3.29}, "principal_values_in_HSE06_MHz": [27.4, 18.6, 18.3], "axis_of_b_in_HSE06": "0.88 -0.20 0.42"}, {"nucleus": "¹⁷O", "count": 1, "place_Å": "0.44 0.26 -1.98", "from_the_nearest_atom_with_the_most_spin_Å": 2.04, "neighbours": "1 Sb at 2.04 Å and 3 La at 2.44 to 2.46 Å", "spin_on_each_atom": {"HSE06": 0.051, "DD-PBE0": 0.051, "r²SCAN": 0.053, "PBEsol": 0.053}, "spin_in_its_sphere_in_HSE06": {"s": 0.001, "p": 0.029}, "isotropic_a_MHz": {"HSE06": -8.25, "DD-PBE0": -7.91, "r²SCAN": -12.0, "PBEsol": -5.55}, "core's_part_of_a_in_HSE06_MHz": 5.13, "axial_b_MHz": {"HSE06": -6.93, "DD-PBE0": -6.97, "r²SCAN": -7.25, "PBEsol": -6.73}, "principal_values_in_HSE06_MHz": [-22.1, -1.68, -0.96], "axis_of_b_in_HSE06": "0.86 0.50 -0.13", "quadrupole_coupling_eQVzz/h_MHz": {"HSE06": -4.28, "DD-PBE0": -4.25, "r²SCAN": -4.17, "PBEsol": -3.97}, "η_in_HSE06": 0.04}, {"nucleus": "¹⁷O", "count": 1, "place_Å": "2.60 1.49 -0.39", "from_the_nearest_atom_with_the_most_spin_Å": 3.02, "neighbours": "3 La at 2.28 to 2.33 Å", "spin_on_each_atom": {"HSE06": 0.027, "DD-PBE0": 0.027, "r²SCAN": 0.027, "PBEsol": 0.027}, "spin_in_its_sphere_in_HSE06": {"s": 0.002, "p": 0.013}, "isotropic_a_MHz": {"HSE06": -15.4, "DD-PBE0": -15.2, "r²SCAN": -16.7, "PBEsol": -13.2}, "core's_part_of_a_in_HSE06_MHz": 1.99, "axial_b_MHz": {"HSE06": -2.68, "DD-PBE0": -2.69, "r²SCAN": -2.77, "PBEsol": -2.59}, "principal_values_in_HSE06_MHz": [-20.8, -12.8, -12.7], "axis_of_b_in_HSE06": "0.84 0.49 -0.22", "quadrupole_coupling_eQVzz/h_MHz": {"HSE06": 0.99, "DD-PBE0": 1.01, "r²SCAN": 1.04, "PBEsol": 1.05}, "η_in_HSE06": 0.92}, {"nucleus": "¹³⁹La", "count": 2, "place_Å": "-1.54 -3.10 0.31", "from_the_nearest_atom_with_the_most_spin_Å": 3.48, "neighbours": "7 O at 2.36 to 2.79 Å", "spin_on_each_atom": {"HSE06": 0.037, "DD-PBE0": 0.037, "r²SCAN": 0.039, "PBEsol": 0.046}, "spin_in_its_sphere_in_HSE06": {"p": 0.002, "d": 0.009, "f": 0.005}, "isotropic_a_MHz": {"HSE06": 5.79, "DD-PBE0": 5.86, "r²SCAN": 8.0, "PBEsol": 10.4}, "axial_b_MHz": {"HSE06": 4.14, "DD-PBE0": 4.27, "r²SCAN": 4.82, "PBEsol": 4.56}, "principal_values_in_HSE06_MHz": [14.1, 2.26, 1.03], "axis_of_b_in_HSE06": "-0.02 0.96 -0.28"}, {"nucleus": "¹³⁹La", "count": 1, "place_Å": "2.46 1.41 -2.72", "from_the_nearest_atom_with_the_most_spin_Å": 3.93, "neighbours": "7 O at 2.33 to 2.79 Å", "spin_on_each_atom": {"HSE06": 0.004, "DD-PBE0": 0.004, "r²SCAN": 0.005, "PBEsol": 0.005}, "spin_in_its_sphere_in_HSE06": {"p": 0.001, "d": 0.003, "f": 0.001}, "isotropic_a_MHz": {"HSE06": 7.27, "DD-PBE0": 7.46, "r²SCAN": 10.2, "PBEsol": 9.5}, "axial_b_MHz": {"HSE06": 1.73, "DD-PBE0": 1.77, "r²SCAN": 1.81, "PBEsol": 2.01}, "principal_values_in_HSE06_MHz": [10.7, 5.67, 5.41], "axis_of_b_in_HSE06": "0.86 0.50 -0.14"}], "agreement_between_methods": {"about": "Each is against HSE06. The overlap is 1 − Σ|s − s′|/Σ(|s| + |s′|) over all atoms, and is 1 where their spins are the same. The counts and the mean are over the shells above that have a principal value of 5 MHz or more in HSE06, and the mean is of the changes' sizes, in the principal value whose axis lies nearest to that of HSE06's largest. DD-PBE0 has nearly HSE06's share of exact exchange in this host, so their agreement is little test.", "DD-PBE0": {"overlap_of_the_atoms'_spins": 0.99, "shells_with_the_same_sign_of_a": "8 of 8", "same_strongest_shell": true, "mean_change_in_the_largest_principal_value_percent": 1}, "r²SCAN": {"overlap_of_the_atoms'_spins": 0.98, "shells_with_the_same_sign_of_a": "8 of 8", "same_strongest_shell": true, "mean_change_in_the_largest_principal_value_percent": 15}, "PBEsol": {"overlap_of_the_atoms'_spins": 0.93, "shells_with_the_same_sign_of_a": "8 of 8", "same_strongest_shell": true, "mean_change_in_the_largest_principal_value_percent": 18}}, "host_crystal": {"space_group": "P-3m1", "primitive_cell_Å": ["3.9352 0.0000 0.0000", "-1.9676 3.4080 0.0000", "0.0000 0.0000 6.1270"], "supercell_matrix": [[2, 4, 0], [2, -2, 0], [-1, -2, -2]], "nearest_image_Å": 13.6}, "run_times": ["a rough start in PBEsol or PBEsol+U, an HSE06 relaxation, and the couplings in HSE06 and then in the three other methods, in VASP (120 atoms): 14,268 s on 16 vCPUs (AMD EPYC)."]}